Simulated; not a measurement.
{"formula": "NiRh2F12", "space_group": "P-1", "property": "band gap and magnetic moments under pressure", "method": {"name": "r²SCAN+U+rVV10 (U = 2.4 eV on Ni), from cells of slightly less and more volume with the shape and atoms relaxed, at 0 K", "program": "dft", "known_error": "In our tests of r²SCAN on nine mostly stiff crystals without moments, the gap's dE/d ln V was on average 1.0 eV from the measured one and its dE/dP 7 meV per GPa, though a soft crystal's error per GPa can be many times that, and those tests say nothing of a magnet's slopes."}, "notes": ["Its molecules, chains or layers are only weakly bound to one another, so the modulus, and any slope per GPa, is rough.", "The remaining notes are on the crystal's structure and ground state.", "r²SCAN+U+rVV10 can choose the wrong magnetic order, or give one to a crystal that really has none."], "caution": "Some of these results are doubtful; see the notes after them.", "values": {"gap_slope_with_pressure_meV_per_GPa": -8.5, "gap_slope_with_log_volume_eV": 0.25, "least_direct_gap_slope_with_log_volume_eV": 0.38, "log_moment_slope_with_log_volume": 0.1, "hydrostatic_bulk_modulus_GPa": 29.4}, "structure": {"cell": {"a": 4.853, "b": 5.304, "c": 8.313, "alpha": 74.29, "beta": 89.48, "gamma": 62.58}, "sites": [["Ni", "1a", 0, 0, 0], ["Rh", "2i", 0.2548, 0.5031, 0.7428], ["F", "2i", 0.0198, 0.2596, 0.1259], ["F", "2i", 0.0341, 0.2587, 0.4409], ["F", "2i", 0.0637, 0.2455, 0.7931], ["F", "2i", 0.4518, 0.7343, 0.7026], ["F", "2i", 0.4648, 0.7445, 0.0526], ["F", "2i", 0.4678, 0.7435, 0.3664]], "relaxed_in": "r²SCAN+U+rVV10 (U = 2.4 eV on Ni)", "starting_structure": "a guess, made by putting other elements into another crystal's structure, and relaxing or resizing it with learned potentials"}, "ground_state": {"method": "r²SCAN+U+rVV10", "program": "dft", "energy_above_hull_meV_per_atom": 0, "band_gap_eV": 0.37, "magnetic_order": "antiferromagnetic"}, "notes_on_the_results": {"notes": ["With 1% less and more volume (steps of 0.01 in ln V), and the shape and atoms relaxed, in the same magnetic order, the pressure changes by +0.30 and −0.28 GPa, which is a bulk modulus of 29.4 GPa. Each 1% of volume changes a by 0.36%, b by 0.24% and c by 0.43%, and the angles too.", "The r²SCAN+U+rVV10 gap changes by −3 meV when squeezed and by +2 meV when stretched, so dE/d ln V is 0.25 eV and dE/dP is −8.5 meV per GPa.", "The least direct gap changes by −4 meV when squeezed and by +4 meV when stretched, so its dE/d ln V is 0.38 eV and its dE/dP is −12.9 meV per GPa.", "The integral of the spin density's size, which is 0.40 μB per atom, changes by −0.10% when squeezed and by +0.09% when stretched, so d ln m/d ln V is 0.10.", "A slope of under 1 eV in the volume is within the method's error, so even its sign is unsure.", "The remaining notes are on the crystal's structure and ground state.", "The crystal has moments on Rh, which has no U, and in our tests on such compounds the gap in r²SCAN+U+rVV10 was typically a third of HSE06's.", "The ground state leaves out spin–orbit coupling, which is strong on Rh, and can change or remove the moments, and with them the order and any gap."]}, "run_times": {"this_property": ["r²SCAN+U+rVV10 relaxation in a fixed cell, 11 runs (30 atoms, 112 k-points, spin-polarised): from 39 s (1 step) to 3.0 min (6 steps) on 16 vCPUs (AMD EPYC), summing to 17 min.", "r²SCAN+U+rVV10 single point with band energies, 3 runs (30 atoms, 112 k-points, bands at 77 k-points, spin-polarised): 48 to 61 s each on 16 vCPUs (AMD EPYC), summing to 2.7 min.", "Together these used 5.3 vCPU-hours."]}}